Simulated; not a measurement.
{"formula": "PdS", "space_group": "P4_2/mmc", "property": "relaxed structure and formation energy", "method": {"name": "r²SCAN", "program": "dft", "known_error": "On compounds other than oxides and halides in our tests, it missed measured formation enthalpies by 0.06 eV per atom and volumes by 1.6% on average. Its competing phases and elements may have used one too. Put on one zero, their energies agreed within 0.13 meV per atom in nine of ten, but about one magnetic run in fifty ended in another state."}, "notes": ["A learned potential took the relaxation's first steps, and DFT finished it. No distortion of lower symmetry was looked for, except any that an order of spins or orbitals brings, so the crystal may be unstable against one.", "The hull is built from a list of measured and predicted phases of these elements, in the same method. Most of those were relaxed by a learned potential and then loosely by DFT, which in a few left the potential's cell as it was.", "In our tests the cohesive energies of 22 transition metals missed by 0.4 eV per atom on average, and a compound carries its elements' errors in proportion."], "caution": "Some of these results are doubtful; see the notes after them.", "structure": {"cell": {"a": 3.498, "c": 6.164}, "sites": [["Pd", "2c", 0, 0.5, 0], ["S", "2e", 0, 0, 0.25]], "relaxed_in": "r²SCAN", "before_relaxation": {"source": "a calculated one from the Alexandria database", "space_group": "P4_2/mmc", "cell": {"a": 3.542, "c": 6.166}, "sites": [["Pd", "2c", 0, 0.5, 0], ["S", "2e", 0, 0, 0.25]]}}, "values": {"formation_energy_eV_per_atom": -0.459, "energy_above_hull_meV_per_atom": 8, "cohesive_energy_eV_per_atom": 3.99, "band_gap_eV": 0.0, "states_at_fermi_level_per_eV_per_atom": 0.06, "unenhanced_sommerfeld_coefficient_mJ_per_K2_per_mol_of_atoms": 0.15, "density_g_per_cm3": 6.1, "volume_Å3_per_atom": 18.85, "magnetic_order": "none", "dimensions_of_bonding": 3, "is_polar": false, "nearest_neighbours_Å": {"Pd–S": 2.33}, "neighbours": {"Pd": "4 S at 2.33 Å [PdS₄ square, angles 83 to 97°]", "S": "4 Pd at 2.33 Å"}, "shortest_distances_of_other_pairs_Å": {"Pd–Pd": 3.5}, "lowest_mixture_of_other_formulas": [{"formula": "Pd7S4", "space_group": "P2_12_12", "share_of_atoms": 0.55, "formation_energy_eV_per_atom": -0.334, "structure_is_by_analogy": true}, {"formula": "PdS2", "space_group": "Pbca", "share_of_atoms": 0.45, "formation_energy_eV_per_atom": -0.344, "structure_is_from": "the Materials Project"}], "energy_above_that_mixture_meV_per_atom": -120}, "measured": ["Measured on PdS (P42/m): band gap 1.6 eV.", "Measured on PdS (P42/m): band gap 1.6 eV (approximate, n-type).", "Measured on PdS (P42/m): cohesive energy 3.8 eV per atom.", "Measured on PdS (P42/m): cohesive energy 724 kJ/mol (heats of formation).", "Measured on PdS (P42/m): density 6.6 g/cm³ (298 K).", "Measured on PdS (P42/m): density 6.7 g/cm³ (300 K).", "Measured on PdS (P42/m): formation enthalpy -75 kJ/mol.", "Measured on PdS (P42/m): formation enthalpy -75 kJ/mol (298 K, thermochemical tables).", "Measured on PdS (P42/m): volume 17.08 Å³/atom (diffraction).", "Measured on PdS (P42/m): volume 17.07 Å³/atom (diffraction)."], "notes_on_the_results": {"notes": ["The states at the Fermi level are averaged over about 0.1 eV. Its bands overlap so little that this average may be what gives it most of them, so they and the Sommerfeld coefficient are only rough.", "Through its 4 S, Pd shares edges with 2 Pd, and corners with 8 Pd (Pd–S–Pd 116°).", "The formation energy is relative to fcc Pd (ferromagnetic in r²SCAN, unlike the real metal; the moments lower that metal by about 10 meV per Pd atom) and orthorhombic S₈.", "The crystal lies 8 meV per atom above another structure of this formula, a measured one (COD 9013399) in space group P4_2/m. That structure has a formation energy of −0.467 eV per atom and 17.4 Å³ per atom, and is listed with 16 atoms in its primitive cell. On its own mesh of k-points, that structure's gap is 0.2 eV in r²SCAN (a full calculation, which looks between those k-points, may find it up to 1 eV narrower, or closed).", "The relaxed crystal is itself among the listed phases, one built by analogy with a form of PtS.", "No lower state came from starting with parallel spins.", "Any gap is under 0.05 eV, as the valence and conduction bands touch or nearly do.", "Its bands, in r²SCAN, touch or overlap only slightly, and that functional can close a real gap."]}, "run_times": {"relaxation_and_ground_state": ["The learned potential PET-MAD, first guess at the structure, which DFT may not use (4 atoms): 12 s on 4 vCPUs (AMD EPYC).", "r²SCAN single point, 4 runs (4 atoms): from 5 s (128 k-points, spin-polarised) to 7 s (392 k-points, spin-polarised, light settings) on 4 vCPUs (AMD EPYC), summing to 23 s.", "r²SCAN relaxation (4 atoms, 486 k-points, 5 steps): 9 s on 4 vCPUs (AMD EPYC).", "r²SCAN relaxation (4 atoms, 2,744 k-points, 4 steps): 10 s on 16 vCPUs (AMD EPYC).", "r²SCAN single point with band energies, 2 runs (4 atoms, 576 k-points): 7 s (bands at 31 k-points) and 10 s (bands at 270 k-points) on 4 vCPUs (AMD EPYC).", "r²SCAN single point with band energies (4 atoms, 576 k-points, bands at 830 k-points): 7 s on 16 vCPUs (AMD EPYC).", "Together these used 8.6 vCPU-minutes."]}}